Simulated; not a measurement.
{"formula": "GeS2F12", "space_group": "Pnnm", "property": "relaxed structure and formation energy", "method": {"name": "r²SCAN+rVV10", "program": "dft", "known_error": "On crystals of molecules or chains in our tests, it missed measured formation enthalpies by 0.07 eV per atom and volumes by 3% on average; but in 131 F-rich crystals, r²SCAN+rVV10, mostly without a U, made every volume smaller than the measured one, by 6% on average. Its competing phases and elements may have used any of our builds. Put on one zero, their energies agreed within 0.13 meV per atom in nine of ten, but about one magnetic run in fifty ended in another state."}, "notes": ["The hull is built from a list of measured and predicted phases of these elements, in the same method. Most of those were relaxed by a learned potential and then loosely by DFT, which in a few left the potential's cell as it was.", "The cohesive energy is relative to free atoms, and not to free molecules.", "A label such as F1 counts that element's sites, in the structure's order.", "Our list of phases has no other structure of this formula, so none was compared.", "In a crystal of molecules, the gap in r²SCAN+rVV10 was typically 35 to 45% narrower than by G₀W₀ in our tests."], "structure": {"cell": {"a": 7.355, "b": 9.301, "c": 6.091}, "sites": [["Ge", "2a", 0, 0, 0], ["S", "4g", 0.4173, 0.2609, 0], ["F", "4g", 0.1309, 0.1643, 0], ["F", "4g", 0.3883, 0.6757, 0], ["F", "8h", 0.0476, 0.6527, 0.3126], ["F", "8h", 0.1454, 0.9252, 0.2085]], "relaxed_in": "r²SCAN+rVV10", "before_relaxation": {"source": "a calculated one from the Materials Project", "space_group": "Pnnm", "cell": {"a": 7.445, "b": 9.491, "c": 6.035}, "sites": [["Ge", "2a", 0, 0, 0], ["S", "4g", 0.4306, 0.2571, 0], ["F", "4g", 0.1505, 0.1494, 0], ["F", "4g", 0.3808, 0.6746, 0], ["F", "8h", 0.0285, 0.652, 0.3105], ["F", "8h", 0.1342, 0.9152, 0.2114]]}}, "values": {"formation_energy_eV_per_atom": -2.096, "energy_above_hull_meV_per_atom": 0, "cohesive_energy_eV_per_atom": 3.49, "band_gap_eV": 5.89, "gap_is_direct": true, "least_direct_gap_eV": 5.89, "density_g_per_cm3": 2.91, "volume_Å3_per_atom": 13.89, "magnetic_order": "none", "dimensions_of_bonding": 0, "is_polar": false, "nearest_neighbours_Å": {"S–F": 1.54, "Ge–F": 1.8}, "neighbours": {"Ge": "6 F (4 at 1.80 and 2 at 1.81 Å) [GeF₆ octahedron]", "S": "3 F (2 at 1.54 and 1 at 1.55 Å)", "F1": "1 Ge at 1.81 Å", "F2": "1 S at 1.55 Å", "F3": "1 S at 1.54 Å", "F4": "1 Ge at 1.80 Å"}, "lowest_mixture_of_other_formulas": [{"formula": "SF6", "space_group": "C2/m", "share_of_atoms": 0.622, "formation_energy_eV_per_atom": -1.961, "structure_is_from": "the Materials Project"}, {"formula": "GeF4", "space_group": "Cmce", "share_of_atoms": 0.333, "formation_energy_eV_per_atom": -2.577, "structure_is_from": "our own calculations"}, {"formula": "S", "share_of_atoms": 0.044}], "energy_above_that_mixture_meV_per_atom": -17}, "notes_on_the_results": {"notes": ["DFT reaches this structure both by itself and after a learned potential has taken the relaxation's first steps. No distortion of lower symmetry was looked for, except any that an order of spins or orbitals brings, so the crystal may be unstable against one.", "The strongest bonds, judged by their lengths, form separate GeF₆ and SF₃ groups, and the shortest contact between those is S–F at 2.29 Å.", "The formation energy is relative to diamond Ge, orthorhombic S₈ and F₂ molecules.", "The GeF₄ in the mixture lies 25 meV per atom below a measured form, which is in space group I-43m (COD 1530188).", "No moments survive from a start with parallel spins.", "The band gap is direct, at the zone-boundary point k = (0.5, 0, 0.5). Here k is in the reciprocal axes of the conventional cell."]}, "run_times": {"relaxation_and_ground_state": ["r²SCAN+rVV10 single point, 2 runs (30 atoms, 24 k-points, spin-polarised): 18 to 36 s each on 4 vCPUs.", "r²SCAN+rVV10 relaxation, 3 runs (30 atoms): from 21 s (16 k-points, 7 steps) to 95 s (24 k-points, 10 steps) on 4 vCPUs, summing to 2.5 min.", "r²SCAN+rVV10 single point with band energies, 2 runs (30 atoms, 24 k-points): 20 s (bands at 25 k-points) and 33 s (bands at 57 k-points) on 4 vCPUs.", "Together these used 17 vCPU-minutes."]}}